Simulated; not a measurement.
{"formula": "Y6NiI10", "space_group": "P-1", "property": "electric field gradients and quadrupole couplings", "method": {"name": "r²SCAN+rVV10", "program": "our DFT code", "known_error": "In our tests on 74 crystals, 83 quadrupole couplings of various elements lay typically 10% from the measured ones, and within 25% four times in five, though small ones can be far off."}, "notes": ["The gradients are for atoms at rest. Vzz is the tensor's principal value of largest size. A coupling is the size of eQVzz/h, for the isotope's tabulated quadrupole moment Q (Stone, IAEA, INDC(NDS)-0833, 2021). A site's number counts its element's sites in the structure's order.", "Spin–orbit coupling is left out, which can move the gradients at and beside I. In our tests it moved some heavy elements' by next to nothing, and Bi's in Bi₂Se₃ by over half.", "The gradient at Ni is less sure than the known error says. In our repeats of gradients over 0.3 × 10²¹ V/m² that passed our other checks, our DFT code's and VASP's sizes differed by over a quarter at 17 of 48 sites of Ni and 12 of 44 of Ir, against 4% of all others."], "caution": "Some of these results are doubtful; see the notes after them.", "structure": {"cell": {"a": 7.572, "b": 9.507, "c": 9.516, "alpha": 107.5, "beta": 97.12, "gamma": 105.09}, "sites": [["Y", "2i", 0.0284, 0.7153, 0.9142], ["Y", "2i", 0.1125, 0.0387, 0.7597], ["Y", "2i", 0.3475, 0.1246, 0.1645], ["Ni", "1a", 0, 0, 0], ["I", "2i", 0.0875, 0.3737, 0.8141], ["I", "2i", 0.2157, 0.7342, 0.6438], ["I", "2i", 0.2688, 0.0907, 0.4683], ["I", "2i", 0.3632, 0.4612, 0.2773], ["I", "2i", 0.4516, 0.8101, 0.0948]], "relaxed_in": "r²SCAN+rVV10", "starting_structure": "a measured one from the Crystallography Open Database"}, "values": {"sites": {"Y1": {"Vzz_1e21_V_per_m2": -6.54, "asymmetry": 0.3}, "Y2": {"Vzz_1e21_V_per_m2": -7.37, "asymmetry": 0.29}, "Y3": {"Vzz_1e21_V_per_m2": -7.92, "asymmetry": 0.52}, "Ni": {"Vzz_1e21_V_per_m2": -1.1, "asymmetry": 0.41, "isotope": "61Ni", "quadrupole_coupling_size_MHz": 4.31, "highest_NQR_line_MHz": 2.22}, "I1": {"Vzz_1e21_V_per_m2": -18.2, "asymmetry": 0.95, "Vzz_axis": "at 87° to its shortest bond (to Y)", "isotope": "127I", "quadrupole_coupling_size_MHz": 303, "highest_NQR_line_MHz": 80.7}, "I2": {"Vzz_1e21_V_per_m2": 5.58, "asymmetry": 0.69, "Vzz_axis": "along a", "isotope": "127I", "quadrupole_coupling_size_MHz": 92.9, "highest_NQR_line_MHz": 25.8}, "I3": {"Vzz_1e21_V_per_m2": -18.6, "asymmetry": 0.95, "Vzz_axis": "at 88° to its shortest bond (to Y)", "isotope": "127I", "quadrupole_coupling_size_MHz": 309, "highest_NQR_line_MHz": 82.5}, "I4": {"Vzz_1e21_V_per_m2": -10.2, "asymmetry": 0.66, "Vzz_axis": "at 89° to its shortest bond (to Y)", "isotope": "127I", "quadrupole_coupling_size_MHz": 169, "highest_NQR_line_MHz": 47.4}, "I5": {"Vzz_1e21_V_per_m2": 9.99, "asymmetry": 0.41, "Vzz_axis": "at 15° to its shortest bond (to Y)", "isotope": "127I", "quadrupole_coupling_size_MHz": 166, "highest_NQR_line_MHz": 48.3}}}, "ground_state": {"method": "r²SCAN+rVV10", "program": "our DFT code", "energy_above_hull_meV_per_atom": 0, "magnetic_order": "none"}, "notes_on_the_results": {"notes": ["By Löwdin's projections, I1's p orbital along the axis of Vzz holds 1.87 electrons, and the two across it 1.75 each on average; I3's p orbital along the axis of Vzz holds 1.87 electrons, and the two across it 1.74 each on average; I4's p orbital along the axis of Vzz holds 1.84 electrons, and the two across it 1.75 each on average. These counts move charge from anions to cations, so they compare only between sites with like neighbours, and to about 0.03 electron. In our tests an imbalance of under 0.2 electron followed the gradient poorly.", "Where the asymmetry is near 1, Vzz's sign and axis say little.", "The remaining notes are on the crystal's structure and ground state.", "At its size, the gap in r²SCAN+rVV10 is typically 20 to 40% too narrow, by our tests, and can be under half the real one."]}, "run_times": {"this_property": ["Our DFT code, r²SCAN+rVV10 single point with electric field gradients (17 atoms, 80 k-points): 30 s on 16 vCPUs (AMD EPYC).", "Our DFT code, r²SCAN+rVV10 single point (17 atoms, 80 k-points): 43 s on 16 vCPUs (AMD EPYC).", "Together these used 19 vCPU-minutes."]}}